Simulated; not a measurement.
{"material": "amorphous SiO₂/largely crystalline HfO₂ with an oxide layer of 50% Li and 50% Nb", "family": "dipole layers between amorphous silica and largely crystalline hafnia", "design": {"dopant": "Li", "codopant": "Nb", "share": 50}, "added_cations_1e14_per_cm2": {"Li": 3.63, "Nb": 3.63}, "method": "Learned potentials made this structure. NEP89 quenched the two films, and PET-MAD relaxed them, and then, with every mass set to 25 u, melted the middle of the stack at 5000 K, held it at 3200 K for 4.5 ps, cooled it to 1400 K in 9 ps and then to 100 K, and relaxed it. r²SCAN at 500 eV (PAW, Γ point, dipole correction) then relaxed it for up to 12 steps, towards 0.12 eV/Å. Atoms tagged 0 stayed where the potentials put them, and those tagged 2 moved as one body. The undoped stacks' and crystalline oxides' values were calculated beforehand in the DFT code, with the same PAW files. A threshold shift is the vacuum step of a blank, which is the same stack with a layer of HfO₂, less this stack's.", "check_against_measurements": "This method missed its check: for six elements, differences between mean shifts were 0.32 V off, where 0.25 was allowed and predicting no change gives 0.44. That supports a large change's direction, and not its size. The other quantities are unchecked. No measured shift was compared for Li. No measured shift was compared for Nb.", "limits": "There is no silicon channel, gate metal or fixed charge, and the layer was put at the interface by hand. The potentials have no explicit long-range electrostatics. PET-MAD's energies favour large dipoles more than r²SCAN's do, so it probably exaggerates differences between layers. The slab's free faces can set its gap. The melt's height is fixed by an assumed volume for each oxide, which the added thickness mostly repeats.", "note": "This is one small glass. Its step scatters from glass to glass by 0.6 to 1.2 V, depending on the layer, so only the mean of many is a prediction. A state's shares are as the DFT code divides it among the atoms, and another division would give other shares.", "zero_of_the_shifts": "The blank only adds HfO₂ to HfO₂, which should shift nothing, yet its vacuum step lies 0.26 ± 0.05 V from that of the stack with no layer, for an unknown cause. So the zero of these shifts is unsure by about that much, and those from the blank were mostly more negative than the measured ones.", "threshold_shift_of_all_cells_V": {"mean": -0.575, "standard_error": 0.079, "cells": 125, "mean_from_the_stack_with_no_layer": -0.315}, "r2SCAN": {"vacuum_step_hafnia_less_silica_eV": -0.342, "slab_gap_eV": 3.529, "highest_filled_state_shares": {"O": 0.95, "Si": 0.0, "Hf": 0.05, "Li": 0.0, "Nb": 0.0}, "lowest_empty_state_shares": {"O": 0.33, "Si": 0.01, "Hf": 0.06, "Li": 0.0, "Nb": 0.59}, "threshold_shift_V": -1.28, "largest_force_left_eV_per_angstrom": 0.067, "dopants": {"Li": {"effective_coordination_number": 3.05, "oxygen_bond_angstrom": 1.902, "share_of_its_oxygens_on_Si": 0.75, "share_of_its_oxygens_on_Hf": 0.33}, "Nb": {"effective_coordination_number": 4.59, "oxygen_bond_angstrom": 1.919, "share_of_its_oxygens_on_Si": 0.21, "share_of_its_oxygens_on_Hf": 0.74}}, "Si_O_Si_bridges": 43, "oxygens_on_one_Si": 10, "O_O_bonds": 0}, "structure_from_the_learned_potentials": {"cell_angstrom": [10.5, 10.5, 28.0], "elements": "O Si O Si O O O Si Si Si Si O O O O O O O Si O O O O O O O O Si Si O O O Si Si Si Si O O O O O Si O Si Si O O Si O O O Si Si Si O O Si O O O O O O O O O O Si Si O O Si O O O O Hf O Hf O Hf O O O O O O O Hf O O O O Hf O Hf Hf Hf Hf Hf O O O O O O O O Hf Hf O O O O O O O O Hf Hf O O Hf O Hf O O Hf O Hf O Hf O O Hf O Hf O Hf Hf O Hf O O Li O O O O Li Li O O Nb O O Li O Nb Nb Nb O O O", "tags": "11100011011101111000110011011101001011001111000111100000000100000100000112211211111112122112122122112222121111211122211212222222211211212212112211111111111111111111", "positions_angstrom": [[8.102, 3.947, 11.576], [2.353, 3.73, 13.765], [8.844, 0.832, 9.552], [8.991, 2.382, 6.151], [5.299, 9.043, 7.051], [9.316, 6.219, 5.065], [1.24, 2.813, 14.473], [8.722, 0.173, 11.059], [4.609, 7.704, 7.634], [1.668, 3.217, 10.77], [7.202, 2.606, 11.507], [1.856, 9.954, 9.781], [9.418, 9.768, 7.413], [7.796, 9.387, 11.026], [6.891, 5.703, 9.47], [2.226, 3.809, 12.147], [4.269, 5.221, 9.362], [3.86, 3.095, 7.939], [1.38, 1.75, 6.51], [6.755, 5.609, 5.058], [9.266, 8.26, 16.604], [5.036, 7.654, 9.241], [10.026, 8.776, 5.064], [5.055, 3.831, 5.799], [6.839, 5.788, 13.777], [8.093, 1.342, 12.006], [8.08, 2.36, 7.505], [5.422, 6.168, 9.943], [9.58, 4.543, 11.134], [10.261, 10.345, 11.501], [10.437, 7.407, 7.263], [6.792, 2.382, 9.919], [5.292, 5.45, 5.732], [2.692, 6.386, 6.082], [2.548, 0.78, 9.212], [8.342, 5.941, 8.691], [5.307, 6.238, 11.554], [9.448, 5.337, 9.676], [0.071, 2.704, 6.424], [8.96, 0.892, 5.447], [1.953, 4.19, 9.506], [5.293, 2.482, 13.965], [0.044, 3.23, 10.858], [0.757, 9.307, 10.756], [9.948, 10.167, 5.915], [8.339, 5.241, 7.25], [8.464, 3.611, 5.232], [7.599, 1.516, 8.798], [5.281, 0.883, 14.225], [1.564, 8.558, 11.969], [3.789, 3.044, 14.039], [4.161, 2.634, 6.417], [5.199, 0.071, 7.566], [8.218, 5.172, 5.631], [0.951, 0.298, 5.912], [2.693, 2.35, 5.745], [10.4, 7.28, 5.632], [2.547, 5.174, 7.176], [3.906, 0.121, 8.544], [10.351, 8.458, 9.689], [8.208, 7.57, 8.532], [5.4, 6.366, 7.098], [3.919, 6.022, 5.048], [6.625, 0.3, 8.273], [1.715, 1.569, 8.074], [2.492, 1.827, 10.463], [4.995, 1.237, 6.439], [9.597, 8.398, 8.263], [3.162, 4.442, 8.503], [3.12, 7.67, 6.976], [1.366, 6.71, 5.231], [5.602, 6.623, 13.117], [4.212, 5.116, 16.654], [1.793, 9.717, 22.948], [1.794, 6.219, 22.952], [9.913, 2.137, 16.951], [4.407, 4.435, 18.694], [1.792, 2.717, 22.948], [5.566, 9.541, 14.767], [0.218, 6.246, 19.366], [3.186, 1.124, 18.766], [2.8, 3.207, 18.684], [0.35, 2.722, 19.394], [5.769, 6.018, 19.281], [5.959, 9.652, 19.282], [4.198, 4.469, 20.938], [6.536, 6.758, 16.42], [9.448, 4.475, 20.937], [2.944, 7.968, 22.523], [6.77, 4.314, 17.454], [1.697, 0.047, 14.364], [9.452, 7.967, 20.939], [6.336, 9.406, 16.656], [2.941, 0.968, 22.52], [6.719, 0.97, 21.135], [7.867, 5.014, 19.078], [0.358, 9.717, 21.418], [5.609, 6.219, 21.422], [9.97, 7.952, 18.482], [6.183, 7.919, 18.158], [9.445, 0.974, 20.936], [1.473, 4.469, 21.134], [9.485, 9.721, 22.886], [9.483, 2.722, 22.888], [3.686, 8.705, 14.62], [9.486, 6.219, 22.894], [7.397, 1.383, 16.409], [4.63, 0.972, 17.523], [0.868, 1.367, 15.725], [1.08, 4.497, 18.653], [6.723, 4.47, 21.132], [9.331, 4.465, 17.934], [8.087, 6.979, 18.739], [7.564, 9.505, 14.412], [4.195, 0.969, 20.938], [7.046, 6.219, 22.951], [4.236, 9.72, 22.896], [1.318, 4.911, 16.776], [6.494, 0.912, 18.272], [8.19, 0.97, 22.52], [2.829, 9.783, 19.363], [4.236, 6.216, 22.891], [8.195, 7.968, 22.522], [1.478, 7.968, 21.132], [2.941, 4.467, 22.522], [7.042, 2.721, 22.949], [6.726, 7.968, 21.134], [5.605, 2.72, 21.422], [7.044, 9.718, 22.949], [9.77, 1.11, 18.793], [1.421, 7.685, 17.565], [5.606, 9.718, 21.423], [8.039, 2.222, 18.843], [0.074, 9.697, 19.302], [0.356, 2.719, 21.419], [2.164, 5.231, 14.326], [8.193, 4.47, 22.522], [1.47, 0.968, 21.131], [2.448, 6.262, 16.076], [0.358, 6.22, 21.422], [5.437, 2.725, 19.318], [2.823, 7.89, 19.015], [4.2, 7.974, 20.941], [4.232, 2.718, 22.89], [6.856, 8.833, 9.565], [9.975, 5.459, 12.351], [1.204, 7.54, 14.807], [8.369, 10.214, 18.081], [2.822, 5.746, 19.014], [8.459, 4.879, 13.474], [7.536, 8.739, 12.7], [8.69, 3.976, 15.143], [5.919, 2.764, 12.469], [5.86, 5.302, 15.563], [4.55, 6.161, 14.317], [4.25, 7.756, 17.698], [0.62, 6.034, 13.58], [1.638, 0.932, 17.478], [8.409, 9.819, 16.074], [2.027, 8.865, 13.854], [8.267, 3.149, 16.638], [9.822, 0.185, 15.314], [6.085, 3.384, 15.07], [5.785, 8.22, 13.162]]}, "structure_after_r2SCAN": {"cell_angstrom": [10.5, 10.5, 28.0], "elements": "O Si O Si O O O Si Si Si Si O O O O O O O Si O O O O O O O O Si Si O O O Si Si Si Si O O O O O Si O Si Si O O Si O O O Si Si Si O O Si O O O O O O O O O O Si Si O O Si O O O O Hf O Hf O Hf O O O O O O O Hf O O O O Hf O Hf Hf Hf Hf Hf O O O O O O O O Hf Hf O O O O O O O O Hf Hf O O Hf O Hf O O Hf O Hf O Hf O O Hf O Hf O Hf Hf O Hf O O Li O O O O Li Li O O Nb O O Li O Nb Nb Nb O O O", "tags": "11100011011101111000110011011101001011001111000111100000000100000100000112211211111112122112122122112222121111211122211212222222211211212212112211111111111111111111", "positions_angstrom": [[8.175, 3.972, 11.513], [2.5, 3.894, 13.656], [8.89, 0.857, 9.521], [8.991, 2.382, 6.151], [5.299, 9.043, 7.051], [9.316, 6.219, 5.065], [1.438, 2.88, 14.286], [8.753, 0.187, 11.026], [4.609, 7.704, 7.634], [1.735, 3.23, 10.763], [7.268, 2.644, 11.439], [1.817, 9.955, 9.703], [9.418, 9.768, 7.413], [7.812, 9.417, 10.931], [6.895, 5.704, 9.467], [2.445, 3.879, 12.03], [4.274, 5.223, 9.321], [3.86, 3.095, 7.939], [1.38, 1.75, 6.51], [6.755, 5.609, 5.058], [9.191, 8.135, 16.303], [5.036, 7.657, 9.228], [10.026, 8.776, 5.064], [5.055, 3.831, 5.799], [6.766, 5.732, 13.63], [8.133, 1.372, 11.956], [8.08, 2.36, 7.505], [5.416, 6.163, 9.914], [9.646, 4.589, 11.104], [10.28, 10.321, 11.472], [10.437, 7.407, 7.263], [6.827, 2.404, 9.872], [5.292, 5.45, 5.732], [2.692, 6.386, 6.082], [2.548, 0.779, 9.203], [8.342, 5.941, 8.691], [5.232, 6.213, 11.498], [9.485, 5.329, 9.625], [0.071, 2.704, 6.424], [8.96, 0.892, 5.447], [1.935, 4.169, 9.46], [5.375, 2.56, 13.83], [0.121, 3.27, 10.932], [0.762, 9.282, 10.705], [9.948, 10.167, 5.915], [8.339, 5.241, 7.25], [8.464, 3.611, 5.232], [7.619, 1.506, 8.784], [5.2, 0.975, 13.984], [1.594, 8.465, 11.826], [4.014, 3.402, 14.016], [4.161, 2.634, 6.417], [5.199, 0.071, 7.566], [8.218, 5.172, 5.631], [0.951, 0.298, 5.912], [2.693, 2.35, 5.745], [10.4, 7.28, 5.632], [2.547, 5.174, 7.176], [3.906, 0.121, 8.544], [10.344, 8.423, 9.674], [8.208, 7.57, 8.532], [5.4, 6.366, 7.098], [3.919, 6.022, 5.048], [6.625, 0.3, 8.273], [1.715, 1.569, 8.074], [2.515, 1.814, 10.455], [4.995, 1.237, 6.439], [9.597, 8.398, 8.263], [3.162, 4.442, 8.503], [3.12, 7.67, 6.976], [1.366, 6.71, 5.231], [5.554, 6.651, 13.035], [4.163, 5.046, 16.43], [1.688, 9.68, 22.624], [1.689, 6.183, 22.628], [9.876, 2.042, 16.649], [4.275, 4.413, 18.434], [1.687, 2.68, 22.624], [5.579, 9.639, 14.526], [0.046, 6.18, 19.048], [3.251, 1.16, 18.376], [2.681, 3.192, 18.342], [0.258, 2.66, 19.074], [5.651, 5.991, 18.975], [5.851, 9.593, 18.962], [4.093, 4.433, 20.615], [6.52, 6.698, 16.188], [9.343, 4.438, 20.614], [2.839, 7.931, 22.2], [6.778, 4.294, 17.16], [1.702, 0.129, 13.978], [9.347, 7.93, 20.615], [6.311, 9.327, 16.375], [2.836, 0.931, 22.197], [6.614, 0.933, 20.811], [7.871, 4.975, 18.764], [0.253, 9.681, 21.095], [5.504, 6.182, 21.099], [9.861, 7.945, 18.197], [6.086, 7.844, 17.873], [9.34, 0.937, 20.612], [1.368, 4.433, 20.81], [9.38, 9.685, 22.563], [9.378, 2.685, 22.564], [3.729, 8.822, 14.402], [9.381, 6.182, 22.57], [7.434, 1.222, 16.067], [4.657, 0.908, 17.082], [0.875, 1.39, 15.405], [0.962, 4.462, 18.318], [6.618, 4.434, 20.809], [9.277, 4.37, 17.597], [7.984, 6.932, 18.443], [7.568, 9.584, 14.11], [4.09, 0.932, 20.614], [6.94, 6.182, 22.628], [4.13, 9.683, 22.572], [1.229, 4.993, 16.485], [6.462, 0.788, 17.91], [8.085, 0.933, 22.196], [2.813, 9.836, 19.0], [4.13, 6.18, 22.568], [8.09, 7.932, 22.199], [1.373, 7.932, 20.808], [2.836, 4.43, 22.198], [6.937, 2.684, 22.626], [6.62, 7.931, 20.81], [5.5, 2.684, 21.098], [6.939, 9.681, 22.625], [9.67, 1.066, 18.494], [1.32, 7.718, 17.384], [5.501, 9.681, 21.099], [7.927, 2.144, 18.492], [0.04, 9.689, 18.994], [0.251, 2.683, 21.095], [2.202, 5.384, 14.15], [8.088, 4.433, 22.198], [1.365, 0.932, 20.808], [2.454, 6.361, 15.978], [0.253, 6.183, 21.099], [5.252, 2.627, 18.972], [2.759, 7.946, 18.76], [4.095, 7.938, 20.617], [4.127, 2.682, 22.567], [6.833, 8.854, 9.52], [9.973, 5.58, 12.279], [1.237, 7.658, 14.719], [8.334, 10.074, 17.807], [2.697, 5.746, 18.668], [8.458, 4.927, 13.346], [7.578, 8.628, 12.538], [8.874, 3.836, 14.831], [5.96, 2.854, 12.336], [5.81, 5.242, 15.401], [4.522, 6.283, 14.245], [4.118, 7.678, 17.351], [0.57, 6.097, 13.6], [1.789, 0.943, 17.023], [8.435, 9.756, 15.775], [2.058, 8.905, 13.675], [8.211, 3.069, 16.263], [9.913, 0.029, 15.077], [6.318, 3.312, 14.949], [5.813, 8.23, 12.986]]}, "run_times": ["melt and quench of 2 cells with the learned potential PET-MAD, 64 runs (164 atoms): 2,127 to 5,883 s each on 4 vCPUs (AMD EPYC, Intel Xeon).", "r²SCAN relaxation, 125 runs (164 atoms): 100 to 627 s each on 16 vCPUs (AMD EPYC, Intel Xeon).", "HSE06 single point, 4 runs (164 atoms): 667 to 823 s each on 16 vCPUs (AMD EPYC, Intel Xeon)."]}